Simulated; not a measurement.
{"formula": "CaZnO2", "space_group": "Pna2_1", "property": "lattice thermal conductivity", "of": {"temperature_K": 600}, "method": {"name": "the phonons' Boltzmann equation with three-phonon, four-phonon and isotope scattering, and wave-like tunnelling between branches, on forces from r²SCAN", "program": "The DFT code, phono3py 4.13 and FourPhonon 1.3, with our own scripts for the force constants", "known_error": "In our tests near 300 K, some in PBEsol, crystals that were too anharmonic for this method or had imaginary modes came out at 0.3 to 4 times the measured value."}, "notes": ["The crystal is taken as perfectly ordered, and any mixing of its elements on one kind of site, as in a solid solution, would usually lower the conductivity, and greatly if their masses differ widely.", "An element's sites are numbered in the order in which the structure lists them.", "Wavevectors q are in the reciprocal axes of the conventional cell.", "The remaining notes are on the crystal's structure and ground state.", "The gap in r²SCAN is typically 20 to 30% too narrow, by our tests."], "caution": "Some of these results are doubtful; see the notes after them.", "values": {"conductivity_W_per_m_K": null}, "structure": {"cell": {"a": 6.136, "b": 7.158, "c": 5.151}, "sites": [["Ca", "4a", 0.1047, 0.1218, 0], ["Zn", "4a", 0.0729, 0.6293, 0.019], ["O", "4a", 0.047, 0.6073, 0.4016], ["O", "4a", 0.1031, 0.1405, 0.4508]], "relaxed_in": "r²SCAN", "starting_structure": "a calculated one from the Alexandria database"}, "ground_state": {"method": "r²SCAN", "program": "dft", "energy_above_hull_meV_per_atom": 91, "magnetic_order": "none"}, "notes_on_the_results": {"notes": ["The conductivity isn't settled, since in displacements as large as thermal motion's at 600 K the cubic forces are 30.6% of the harmonic ones, and we trust force constants of the lattice at rest only up to 30%. Its phonons' widths are on average 6.2% of their frequencies. The fitted force constants give no imaginary phonon.", "The solution itself came to 3.29 W/(m K), as a mean over directions. That and the figures below may be far off, and count as no values. In our tests, crystals that were too anharmonic mostly came out at 0.4 to 0.9 times their measured conductivities, but CuI at 4 times. The force constants were fitted to the forces in 86 randomly displaced supercells, with Born charges found by perturbation theory with r²SCAN.", "By direction, the solution came to 2.86 W/(m K) along a, 3.10 along b and 3.91 along c.", "The heat capacity is 2.78 MJ/(m³ K). In displacements as large as classical thermal motion's, the cubic forces are 31% of the harmonic ones. The strongest bonds set that figure, which says little of a loosely held atom. Over all the modes, most of which carry little heat, the phonons' widths are on average 6.2% of their frequencies. Four-phonon collisions make 19% of the scattering of those that carry the heat.", "Half of the heat is carried by phonons below 77 cm⁻¹, and nine tenths below 196, in a spectrum that reaches 612. Half is carried by free paths of over 6.7 nm, in modes that hold 2.2% of the heat capacity. Half is carried by phonons that are faster than 2.8 km/s, and half by those that live longer than 2.3 ps. These medians follow whichever modes still carry the heat, so more scattering can raise them.", "By frequency, in steps of 50 cm⁻¹ from zero, the shares of the heat are 31, 31, 17, 11, 4 and 2%, with 4% above 300. By branch, counted from the lowest at each wavevector, the first 6 carry 12, 20, 20, 6, 5 and 3%, and the other 42 together 34%.", "These are the 8 modes with the largest shares of the heat on this mesh of 441 wavevectors, each with its number of equivalent wavevectors, its frequency, speed and lifetime, and their joint share: branch 3 at q = (0, 1/7, 0), ×2, 40 cm⁻¹, 5.9 km/s, 16 ps, 2.9%; branch 3 at q = (1/7, 1/7, 1/9), ×8, 77 cm⁻¹, 5.8 km/s, 4.4 ps, 2.8%; branch 3 at q = (0, 1/7, 1/9), ×4, 59 cm⁻¹, 6.0 km/s, 7.8 ps, 2.8%; branch 2 at q = (0, 1/7, 0), ×2, 22 cm⁻¹, 3.3 km/s, 39 ps, 2.2%; branch 2 at q = (1/7, 0, 0), ×2, 25 cm⁻¹, 3.2 km/s, 33 ps, 2.2%; branch 3 at q = (1/7, 0, 0), ×2, 47 cm⁻¹, 5.8 km/s, 8.6 ps, 1.9%; branch 2 at q = (1/7, 1/7, 0), ×4, 33 cm⁻¹, 3.2 km/s, 16 ps, 1.7%; branch 3 at q = (1/7, 1/7, 0), ×4, 63 cm⁻¹, 5.8 km/s, 4.3 ps, 1.5%. The modes nearest Γ also stand for the longer waves that the mesh misses, so their shares, and those of the lowest frequencies, depend on the mesh. The four-phonon rates are sampled at random, so the lifetime and share of a mode that is scattered mostly that way can be far off.", "It would be 24% higher without four-phonon scattering, 1% higher with one isotope of each element, and 2% lower by relaxation times, which treat every collision as resisting the flow. Tunnelling between modes gives 20% of it, or 0.67 W/(m K), which is left out of the shares of the heat above. Our own correction for the longest sound waves, which phono3py's mesh samples poorly, gives 9% of the conductivity. In grains of 100 nm, whose walls scatter every phonon, it is 2.87 W/(m K), or 87% as much. Of the heat in those grains, tunnelling aside, half is carried below 89 cm⁻¹ and nine tenths below 204, and the lowest three branches carry 44%. With the bulk crystal's tunnelling, the conductivity within such a grain is 2.46 W/(m K) along a, 2.59 along b and 3.56 along c. Tunnelling isn't calculated again for the mean values without four-phonon scattering, with one isotope of each element and in grains, but is held at 0.67 W/(m K).", "By the fitted force constants, the lowest optical mode at Γ is 80 cm⁻¹, moving the atoms mostly along b, with 49% of its kinetic energy on Zn, 29% on Ca and 22% on O (11% on O2 and 11% on O1); and the lowest mode of the waves that double the cell, at q = (1/2, 0, 0), is 44 cm⁻¹, with 42% of its kinetic energy on Ca, 33% on Zn and 25% on O (15% on O2 and 10% on O1).", "At 600 K its phonons are strongly damped. Heat then also shifts their frequencies, which is left out, and can change the value by a third or more.", "A separate calculation of its harmonic spectrum, by frozen waves, found no imaginary mode at its own wavevectors.", "The remaining notes are on the crystal's structure and ground state.", "Another structure of this formula, one built by analogy with a form of SrZnO₂, in space group Pnma, lies 57 meV per atom below the crystal."]}, "run_times": {"this_property": ["Drawing of randomly displaced supercells: 2 s on 4 vCPUs (AMD EPYC).", "r²SCAN single point, 58 runs: from 8 s (80 atoms, 4 k-points) to 20 s (64 atoms, 2×2×2 k-mesh) on 16 vCPUs (AMD EPYC), summing to 13 min.", "r²SCAN single point, 32 runs: from 16 s (48 atoms, 4 k-points) to 33 s (48 atoms, 2×2×2 k-mesh) on 4 vCPUs (AMD EPYC), summing to 12 min.", "r²SCAN DFPT permittivity and Born charges with their ground state (16 atoms, 72 k-points, further k-points of its own for the field's response): 28 s on 16 vCPUs (AMD EPYC).", "phono3py and FourPhonon, phonon Boltzmann transport with three-phonon scattering and randomly sampled four-phonon processes, after a fit of force constants to given forces (16 atoms, 441 three-phonon q-points): 3.6 min on 16 vCPUs (Intel Xeon).", "Together these used 5.5 vCPU-hours."]}}